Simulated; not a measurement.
{"formula": "MgNi2O4", "space_group": "Pmmn", "property": "relaxed structure and formation energy", "method": {"name": "r²SCAN+U (U = 2.4 eV on Ni)", "program": "dft", "known_error": "On oxides and halides with a U in our tests, it missed measured formation enthalpies by 0.03 eV per atom and volumes by 1% on average. Its competing phases and elements may have used any of our builds. Put on one zero, their energies agreed within 0.13 meV per atom in nine of ten, but about one magnetic run in fifty ended in another state."}, "notes": ["A learned potential took the relaxation's first steps, and DFT finished it. No distortion of lower symmetry was looked for, except any that an order of spins or orbitals brings, so the crystal may be unstable against one.", "The hull is built from a list of measured and predicted phases of these elements, in the same method. Most of those were relaxed by a learned potential and then loosely by DFT, which in a few left the potential's cell as it was.", "The energies of the metals with a U, and of O₂, F₂ and Cl₂, each have a shift that is fitted to measured formation enthalpies.", "A label such as Mg1 counts that element's sites, in the structure's order.", "The formation energy is relative to hcp Mg, Ni's fitted energy and O₂'s fitted energy.", "r²SCAN+U can choose the wrong magnetic order, or give one to a crystal that really has none."], "caution": "Some of these results are doubtful; see the notes after them.", "structure": {"origin_choice": 2, "cell": {"a": 5.713, "b": 10.029, "c": 4.875}, "sites": [["Mg", "2a", 0.25, 0.25, 0.1554], ["Mg", "2b", 0.25, 0.75, 0.5096], ["Ni", "4c", 0, 0, 0], ["Ni", "4e", 0.25, 0.0097, 0.5115], ["O", "4e", 0.25, 0.0987, 0.8541], ["O", "4e", 0.25, 0.6019, 0.2177], ["O", "8g", 0.0006, 0.1123, 0.3215]], "relaxed_in": "r²SCAN+U (U = 2.4 eV on Ni)", "before_relaxation": {"source": "a calculated one from the Materials Project", "space_group": "Pmmn", "origin_choice": 2, "cell": {"a": 5.748, "b": 10.079, "c": 4.916}, "sites": [["Mg", "2a", 0.25, 0.25, 0.1646], ["Mg", "2b", 0.25, 0.75, 0.5013], ["Ni", "4c", 0, 0, 0], ["Ni", "4e", 0.25, 0.0113, 0.5131], ["O", "4e", 0.25, 0.1007, 0.8579], ["O", "4e", 0.25, 0.6005, 0.2097], ["O", "8g", 0.0001, 0.1141, 0.3233]]}}, "values": {"formation_energy_eV_per_atom": -1.494, "energy_above_hull_meV_per_atom": 105, "band_gap_eV": 0.0, "states_at_fermi_level_per_eV_per_atom": 0.03, "unenhanced_sommerfeld_coefficient_mJ_per_K2_per_mol_of_atoms": 0.07, "density_g_per_cm3": 4.89, "volume_Å3_per_atom": 9.97, "magnetic_order": "antiferromagnetic", "kind_of_order_is_decided_in_this_method": true, "net_moment_μB_per_formula_unit": 0.0, "dimensions_of_bonding": 3, "is_polar": false, "nearest_neighbours_Å": {"Ni–O": 1.82, "Mg–O": 2.06}, "neighbours": {"Mg1 and Mg2": "6 O at 2.06 to 2.15 Å [MgO₆ trigonal prism]", "Ni1 and Ni2": "6 O at 1.82 to 2.05 Å [NiO₆ octahedron, uneven bonds, angles 82 to 100°]", "O1": "3 Ni (2 at 1.88 and 1 at 1.89 Å) and 1 Mg at 2.11 Å", "O2": "3 Ni (1 at 1.82 and 2 at 2.05 Å) and 1 Mg at 2.06 Å", "O3": "3 Ni (1 at 1.93, 1 at 1.99 and 1 at 2.05 Å) and 2 Mg at 2.14 and 2.15 Å"}, "shortest_distances_of_other_pairs_Å": {"Mg–Ni": 2.6, "Ni–Ni": 2.78, "Mg–Mg": 3.29}, "lowest_mixture_of_other_formulas": [{"formula": "Mg4Ni3O8", "space_group": "I4/mmm", "share_of_atoms": 0.536, "formation_energy_eV_per_atom": -2.152, "structure_is_from": "our own calculations"}, {"formula": "Ni7O8", "space_group": "Fm-3m", "share_of_atoms": 0.383, "formation_energy_eV_per_atom": -1.166, "structure_is_from": "our own calculations"}, {"formula": "O2", "share_of_atoms": 0.082}], "energy_above_that_mixture_meV_per_atom": 105}, "notes_on_the_results": {"notes": ["The states at the Fermi level are averaged over about 0.1 eV. Its bands overlap so little that this average may be what gives it most of them, so they and the Sommerfeld coefficient are only rough.", "Through its 6 O, Mg1 shares edges with 2 Mg and 6 Ni, and corners with 6 Ni. Through its 6 O, Mg2 shares faces with 2 Ni, edges with 2 Mg, and corners with 12 Ni. Through its 6 O, Ni1 shares edges with 2 Mg and 6 Ni, and corners with 4 Mg. Through its 6 O, Ni2 shares a face with 1 Mg, edges with 1 Mg and 6 Ni, and corners with 5 Mg.", "Another structure of this formula, one from our own calculations in space group Imma, lies 102 meV per atom below the crystal. That structure has a formation energy of −1.596 eV per atom and 10.0 Å³ per atom, and is listed with 14 atoms in its primitive cell. On its own mesh of k-points, that structure's gap is 1.2 eV in r²SCAN+U (a full calculation may find another magnetic order, and a gap that differs by about 1 eV).", "Occupations of the d shells' natural orbitals, out of 1 for each spin, with U = 2.4 eV on Ni: Ni1, majority 1.00 × 2, 0.99 × 2, 0.61 and minority 1.00 × 2, 0.99, 0.34, 0.25; Ni2, majority 1.00 × 2, 0.99 × 2, 0.62 and minority 1.00, 0.99 × 2, 0.35, 0.24.", "The electrons with a U may settle in several states, and this is the lowest that a search found in this cell.", "Any gap is under 0.05 eV, as the valence and conduction bands touch or nearly do.", "The crystal comes out as a metal with its U, which suits insulators: a U favours moments, and an order of charges or orbitals that would open a gap can be missed."]}, "run_times": {"relaxation_and_ground_state": ["The learned potential PET-OMat, first guess at the structure, which DFT may not use (28 atoms): 7 s on 4 vCPUs (AMD EPYC).", "r²SCAN+U single point, 7 runs (28 atoms): from 11 s (16 k-points, spin-polarised, light settings) to 31 s (36 k-points, spin-polarised) on 4 vCPUs (AMD EPYC), summing to 2.5 min.", "r²SCAN+U single point, 47 runs (spin-polarised): from 13 s (28 atoms, 90 k-points, light settings) to 1.7 min (28 atoms, 320 k-points) on 16 vCPUs, summing to 26 min.", "r²SCAN+U search for the lowest filling of the orbitals, 3 runs (28 atoms, spin-polarised, light settings): from 21 s (12 k-points) to 73 s (8 k-points) on 4 vCPUs (AMD EPYC), summing to 2.0 min.", "r²SCAN+U relaxation, 3 runs (28 atoms, 144 k-points, spin-polarised): from 39 s (7 steps) to 2.3 min (8 steps) on 16 vCPUs (Intel Xeon), summing to 4.2 min.", "r²SCAN+U single point with band energies, 3 runs (28 atoms, 320 k-points, spin-polarised): from 61 s (bands at 16 k-points) to 1.9 min (bands at 260 k-points) on 16 vCPUs (Intel Xeon), summing to 4.1 min.", "Together these used 9.6 vCPU-hours."]}}